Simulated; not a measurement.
{"material": "amorphous SiO₂/largely crystalline HfO₂ with an oxide layer of Pr, at 3.6×10¹⁴ cations/cm²", "family": "thinner and thicker dipole layers between amorphous silica and largely crystalline hafnia", "design": {"dopant": "Pr", "codopant": null, "share": 50, "cations": 4}, "added_cations_1e14_per_cm2": {"Pr": 3.63}, "method": "Learned potentials made this structure. NEP89 quenched the two films, and PET-MAD relaxed them, and then, with every mass set to 25 u, melted the middle of the stack at 5000 K, held it at 3200 K for 4.5 ps, cooled it to 1400 K in 9 ps and then to 100 K, and relaxed it. r²SCAN in our DFT code at 500 eV (PAW, Γ point, dipole correction) then relaxed it for up to 12 steps, towards 0.12 eV/Å. Atoms tagged 0 stayed where the potentials put them, and those tagged 2 moved as one body. The undoped stacks' and crystalline oxides' values were calculated beforehand in our DFT code, with the same PAW files. A threshold shift is the vacuum step of a blank, which is the same stack with a layer of HfO₂, less this stack's. The learned potential is poor for open 4f shells, so it melted La in place of Pr, and only the DFT relaxation tells the two apart. There Pr is trivalent, with its 4f electrons held in the core, so their levels are left out of the gap. The blank's layer has as many cations as this one. What HSE06 adds to the blank is taken from a blank with eight. No cell was tested for whether bonds still join the silica to the hafnia.", "check_against_measurements": "At this dose the method failed its check. With La, Al and Y, mean shifts from the blank were 0.165 V off, where predicting no shift gives 0.166, though the three came out in the measured order. From the stack with no layer, which wasn't the check's zero, they were 0.05 V off. The measured values were interpolated or scaled from other doses, and the other elements and quantities are unchecked at this one. No measured shift was compared for Pr.", "limits": "There is no silicon channel, gate metal or fixed charge, and the layer was put at the interface by hand. The potentials have no explicit long-range electrostatics. PET-MAD's energies favour large dipoles more than r²SCAN's do, so it probably exaggerates differences between layers. The slab's free faces can set its gap. The melt's height is fixed by an assumed volume for each oxide, which the added thickness mostly repeats.", "note": "This is one small glass. Its step scatters from glass to glass by 0.6 to 1.2 V, depending on the layer, so only the mean of many is a prediction. A state's shares are as our DFT code divides it among the atoms, and another division would give other shares.", "caution": "Some of these results are doubtful; see the notes after them.", "zero_of_the_shifts": "The blank only adds HfO₂ to HfO₂, which should shift nothing, yet its vacuum step lies 0.21 ± 0.05 V from that of the stack with no layer, for an unknown cause. So the zero of these shifts is unsure by about that much, and those from the blank were mostly more negative than the measured ones.", "threshold_shift_of_all_cells_V": {"mean": -0.309, "standard_error": 0.072, "cells": 127, "mean_from_the_stack_with_no_layer": -0.095}, "r2SCAN": {"vacuum_step_hafnia_less_silica_eV": 0.219, "slab_gap_eV": 4.225, "highest_filled_state_shares": {"Si": 0.0, "O": 0.95, "Hf": 0.04, "Pr": 0.0}, "lowest_empty_state_shares": {"Si": 0.04, "O": 0.51, "Hf": 0.34, "Pr": 0.1}, "threshold_shift_V": -0.718, "largest_force_left_eV_per_angstrom": 0.06, "dopants": {"Pr": {"effective_coordination_number": 5.7, "oxygen_bond_angstrom": 2.421, "share_of_its_oxygens_on_Si": 0.3, "share_of_its_oxygens_on_Hf": 0.83}}, "Si_O_Si_bridges": 43, "oxygens_on_one_Si": 10, "O_O_bonds": 0}, "structure_from_the_learned_potentials": {"cell_angstrom": [10.5, 10.5, 29.0], "elements": "Si O O Si Si Si Si O O Si Si O Si O O O O O O Si O O Si O O O O Si O Si O Si O O O O O O Si O O O Si O Si O Si Si O Si O Si Si O O Si O O O O O O O Si O Si O O O O O O O O O O Hf O O O O O O Hf Hf O Hf Hf Hf Hf O Hf O O Hf Hf Hf O O O O O O Hf Hf O O O O O O O Hf O O Hf O O O O O Hf O Hf O O O O O O O Hf O Hf O Hf Hf O O O Hf O Hf Hf Pr O O O Pr O Pr O Pr O", "tags": "1110011111001010100011011001101010001010101110000111001010011011011101011112112112111111121112112111212211211121221112212111221212211211211122111111111111", "positions_angstrom": [[0.272, 0.919, 12.337], [4.468, 4.784, 10.768], [2.799, 8.574, 11.376], [3.596, 3.694, 6.593], [5.059, 10.08, 8.413], [9.317, 3.714, 11.847], [1.685, 7.429, 11.518], [9.848, 10.122, 12.136], [0.654, 0.918, 13.904], [3.025, 7.369, 13.995], [6.963, 6.134, 8.181], [6.933, 4.547, 8.471], [9.615, 9.14, 10.886], [4.485, 0.013, 5.203], [8.843, 4.314, 13.258], [4.47, 0.942, 7.717], [9.712, 2.154, 12.142], [0.477, 1.61, 7.86], [4.698, 9.013, 7.266], [1.615, 8.083, 7.052], [4.012, 0.327, 11.96], [10.249, 5.837, 9.299], [4.222, 6.594, 6.546], [0.196, 4.444, 11.429], [8.252, 3.734, 10.636], [10.227, 4.294, 7.202], [6.672, 10.283, 8.58], [4.163, 9.423, 11.186], [3.054, 2.72, 12.74], [5.058, 1.201, 6.2], [0.056, 3.856, 16.159], [3.952, 9.093, 5.802], [9.813, 10.134, 9.61], [4.401, 7.62, 5.266], [2.312, 8.982, 5.843], [0.42, 6.954, 6.98], [1.557, 7.117, 13.165], [8.428, 6.353, 7.478], [4.418, 3.482, 9.72], [5.656, 6.439, 7.289], [0.246, 7.979, 11.029], [4.059, 3.789, 8.141], [3.047, 1.613, 11.615], [3.416, 2.324, 10.215], [7.304, 3.29, 9.404], [4.502, 2.638, 5.749], [7.608, 0.792, 7.681], [0.862, 3.185, 7.677], [8.03, 2.126, 8.552], [6.752, 7.628, 10.98], [2.116, 4.53, 14.647], [0.891, 5.0, 10.086], [9.959, 5.845, 7.719], [2.048, 3.235, 6.577], [8.203, 8.358, 11.17], [10.395, 0.1, 8.114], [6.771, 7.13, 9.444], [1.39, 3.783, 9.104], [3.802, 5.15, 5.945], [4.134, 9.753, 9.63], [2.741, 8.987, 14.487], [8.996, 0.065, 7.252], [4.005, 6.8, 12.748], [4.939, 5.547, 12.17], [0.916, 9.347, 7.853], [1.634, 4.365, 16.183], [5.872, 2.758, 9.902], [5.596, 8.701, 11.422], [6.688, 1.162, 6.365], [1.972, 6.089, 10.635], [2.917, 7.122, 7.461], [6.393, 6.286, 11.85], [4.038, 5.028, 19.109], [7.254, 5.187, 17.57], [6.714, 7.678, 19.684], [6.833, 0.163, 23.797], [6.152, 2.517, 17.409], [9.758, 8.766, 14.614], [8.762, 5.94, 22.157], [5.061, 4.566, 13.455], [1.453, 0.868, 19.395], [10.027, 3.899, 21.416], [1.645, 3.38, 19.136], [7.73, 9.156, 15.324], [9.12, 4.361, 17.522], [7.517, 7.299, 14.538], [2.781, 1.893, 18.137], [6.025, 5.63, 19.112], [0.292, 2.336, 20.401], [5.36, 5.74, 22.666], [5.118, 6.827, 17.731], [5.681, 2.245, 20.894], [1.873, 5.605, 17.183], [3.673, 9.331, 22.625], [8.976, 0.646, 17.962], [10.412, 5.848, 20.857], [7.699, 7.518, 21.451], [4.583, 1.107, 17.335], [2.149, 0.293, 16.778], [7.029, 0.743, 18.14], [6.745, 4.741, 23.641], [2.631, 3.09, 16.532], [0.465, 7.44, 21.921], [5.593, 9.782, 22.606], [3.124, 6.724, 18.332], [8.024, 2.738, 16.67], [7.506, 2.606, 21.707], [6.529, 5.705, 21.058], [3.518, 10.144, 19.663], [4.01, 2.264, 19.694], [2.084, 2.403, 21.542], [9.511, 2.434, 18.801], [2.837, 0.474, 21.369], [6.158, 7.81, 22.777], [1.235, 7.675, 19.137], [9.827, 7.591, 17.974], [5.745, 9.218, 15.939], [6.478, 0.195, 20.99], [4.718, 4.027, 21.644], [10.08, 9.772, 18.993], [3.606, 6.471, 23.169], [3.0, 4.002, 20.582], [9.435, 6.238, 16.502], [1.836, 9.512, 18.46], [8.641, 9.197, 22.068], [9.985, 0.731, 21.512], [9.946, 0.601, 16.263], [8.997, 2.327, 23.746], [3.651, 6.713, 15.288], [1.933, 5.566, 21.134], [4.553, 1.217, 22.193], [0.754, 9.856, 15.291], [8.358, 8.933, 17.248], [8.275, 0.855, 22.627], [3.404, 8.658, 17.532], [10.259, 9.18, 20.963], [8.399, 3.982, 22.842], [9.908, 5.484, 18.934], [9.264, 7.564, 20.049], [6.287, 3.41, 19.186], [2.556, 7.598, 21.924], [1.551, 9.53, 21.673], [4.021, 10.217, 15.789], [3.764, 3.255, 14.524], [5.822, 6.023, 15.585], [5.286, 3.651, 15.979], [1.536, 1.01, 11.368], [3.621, 7.455, 20.247], [5.583, 9.293, 18.618], [0.711, 8.577, 16.857], [9.02, 2.14, 14.651], [4.101, 1.279, 14.703], [9.654, 6.448, 14.228], [7.651, 0.436, 14.547]]}, "structure_after_r2SCAN": {"cell_angstrom": [10.5, 10.5, 29.0], "elements": "Si O O Si Si Si Si O O Si Si O Si O O O O O O Si O O Si O O O O Si O Si O Si O O O O O O Si O O O Si O Si O Si Si O Si O Si Si O O Si O O O O O O O Si O Si O O O O O O O O O O Hf O O O O O O Hf Hf O Hf Hf Hf Hf O Hf O O Hf Hf Hf O O O O O O Hf Hf O O O O O O O Hf O O Hf O O O O O Hf O Hf O O O O O O O Hf O Hf O Hf Hf O O O Hf O Hf Hf Pr O O O Pr O Pr O Pr O", "tags": "1110011111001010100011011001101010001010101110000111001010011011011101011112112112111111121112112111212211211121221112212111221212211211211122111111111111", "positions_angstrom": [[0.341, 0.797, 12.336], [4.49, 4.701, 10.766], [2.855, 8.471, 11.395], [3.596, 3.694, 6.593], [5.059, 10.08, 8.413], [9.325, 3.596, 11.885], [1.726, 7.34, 11.532], [9.873, 10.037, 12.125], [0.726, 0.724, 13.904], [3.116, 7.15, 13.988], [6.963, 6.134, 8.181], [6.933, 4.547, 8.471], [9.65, 9.066, 10.873], [4.485, 0.013, 5.203], [8.851, 4.114, 13.328], [4.47, 0.942, 7.717], [9.8, 2.055, 12.157], [0.477, 1.61, 7.86], [4.698, 9.013, 7.266], [1.615, 8.083, 7.052], [4.067, 0.246, 11.927], [10.236, 5.82, 9.302], [4.222, 6.594, 6.546], [0.149, 4.426, 11.445], [8.251, 3.65, 10.674], [10.227, 4.294, 7.202], [6.672, 10.283, 8.58], [4.206, 9.331, 11.183], [3.13, 2.593, 12.728], [5.058, 1.201, 6.2], [0.163, 3.489, 16.162], [3.952, 9.093, 5.802], [9.823, 10.09, 9.603], [4.401, 7.62, 5.266], [2.312, 8.982, 5.843], [0.42, 6.954, 6.98], [1.62, 6.935, 13.157], [8.428, 6.353, 7.478], [4.418, 3.425, 9.709], [5.656, 6.439, 7.289], [0.31, 7.93, 11.021], [4.059, 3.789, 8.141], [3.091, 1.516, 11.582], [3.425, 2.249, 10.179], [7.304, 3.283, 9.411], [4.502, 2.638, 5.749], [7.608, 0.792, 7.681], [0.862, 3.185, 7.677], [8.03, 2.126, 8.552], [6.788, 7.55, 10.987], [2.19, 4.268, 14.653], [0.863, 4.97, 10.1], [9.959, 5.845, 7.719], [2.048, 3.235, 6.577], [8.249, 8.266, 11.148], [10.395, 0.1, 8.114], [6.764, 7.122, 9.433], [1.39, 3.783, 9.104], [3.802, 5.15, 5.945], [4.164, 9.671, 9.626], [2.847, 8.756, 14.468], [8.996, 0.065, 7.252], [4.063, 6.65, 12.707], [5.015, 5.411, 12.17], [0.916, 9.347, 7.853], [1.724, 4.04, 16.183], [5.878, 2.711, 9.87], [5.638, 8.618, 11.433], [6.688, 1.162, 6.365], [1.987, 6.016, 10.62], [2.917, 7.122, 7.461], [6.449, 6.18, 11.813], [4.165, 4.664, 19.068], [7.394, 4.89, 17.552], [6.845, 7.323, 19.672], [6.982, -0.211, 23.774], [6.265, 2.19, 17.387], [9.878, 8.501, 14.568], [8.912, 5.566, 22.134], [5.162, 4.416, 13.443], [1.617, 0.512, 19.384], [10.176, 3.525, 21.393], [1.777, 3.026, 19.124], [7.846, 8.857, 15.307], [9.242, 4.015, 17.535], [7.625, 6.995, 14.546], [2.901, 1.575, 18.124], [6.149, 5.304, 19.094], [0.432, 1.959, 20.399], [5.509, 5.366, 22.644], [5.238, 6.503, 17.713], [5.826, 1.88, 20.872], [1.967, 5.268, 17.195], [3.822, 8.957, 22.602], [9.08, 0.292, 17.955], [10.555, 5.471, 20.851], [7.848, 7.144, 21.428], [4.7, 0.793, 17.302], [2.273, -0.008, 16.752], [7.13, 0.406, 18.133], [6.894, 4.367, 23.618], [2.753, 2.786, 16.508], [0.614, 7.066, 21.898], [5.742, 9.408, 22.584], [3.252, 6.377, 18.324], [8.137, 2.412, 16.673], [7.656, 2.232, 21.684], [6.683, 5.331, 21.029], [3.679, 9.766, 19.643], [4.155, 1.899, 19.669], [2.234, 2.029, 21.519], [9.649, 2.058, 18.797], [2.986, 0.1, 21.346], [6.307, 7.436, 22.754], [1.382, 7.346, 19.099], [9.96, 7.261, 17.965], [5.864, 8.955, 15.943], [6.627, -0.179, 20.966], [4.868, 3.652, 21.62], [10.208, 9.431, 18.975], [3.755, 6.097, 23.146], [3.149, 3.634, 20.571], [9.599, 5.897, 16.496], [1.984, 9.18, 18.421], [8.79, 8.823, 22.045], [10.134, 0.357, 21.489], [10.049, 0.306, 16.251], [9.146, 1.953, 23.723], [3.741, 6.442, 15.249], [2.082, 5.192, 21.111], [4.702, 0.843, 22.17], [0.848, 9.593, 15.277], [8.477, 8.595, 17.227], [8.424, 0.481, 22.604], [3.533, 8.322, 17.496], [10.41, 8.812, 20.95], [8.548, 3.608, 22.819], [10.037, 5.119, 18.933], [9.416, 7.201, 20.028], [6.426, 3.064, 19.153], [2.705, 7.224, 21.902], [1.7, 9.156, 21.65], [4.144, 9.972, 15.757], [3.874, 3.023, 14.525], [5.932, 5.726, 15.587], [5.417, 3.378, 15.956], [1.586, 0.891, 11.343], [3.784, 7.062, 20.232], [5.7, 8.941, 18.56], [0.811, 8.289, 16.822], [9.126, 1.872, 14.659], [4.212, 1.046, 14.673], [9.798, 6.169, 14.258], [7.769, 0.131, 14.526]]}, "notes_on_the_results": {"known_limit": "Where our DFT code holds a lanthanide's 4f shell in the core, it uses pslibrary's PAW files with an added f projector. That projector was set by agreement with VASP, so a repeat in VASP isn't wholly independent. "}, "run_times": ["melt and quench of 2 cells with the learned potential PET-MAD, 64 runs (154 atoms): 2,975 to 7,373 s each on 4 vCPUs (AMD EPYC, Intel Xeon).", "r²SCAN relaxation in our DFT code, 128 runs (154 atoms): 126 to 710 s each on 16 vCPUs (AMD EPYC, Intel Xeon).", "HSE06 single point in our DFT code, 4 runs (154 atoms): 412 to 942 s each on 16 vCPUs (AMD EPYC, Intel Xeon)."]}